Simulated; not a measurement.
{"formula": "Hf6In2N", "space_group": "Fm-3m", "property": "relaxed structure and formation energy", "method": {"name": "r²SCAN", "program": "dft", "known_error": "On alloys and other crystals with few anions or none in our tests, it missed measured formation enthalpies by 0.05 eV per atom and volumes by 1.5% on average. Its competing phases and elements may have used any of our builds. Put on one zero, their energies agreed within 0.13 meV per atom in nine of ten, but about one magnetic run in fifty ended in another state."}, "notes": ["A learned potential took the relaxation's first steps, and DFT finished it. No distortion of lower symmetry was looked for, except any that an order of spins or orbitals brings, so the crystal may be unstable against one.", "The values with spin–orbit coupling rest on a further run, with no atom moved. All the others leave it out.", "The hull is built from a list of measured and predicted phases of these elements, in the same method. Most of those were relaxed by a learned potential and then loosely by DFT, which in a few left the potential's cell as it was.", "In our tests the cohesive energies of 22 transition metals missed by 0.4 eV per atom on average, and a compound carries its elements' errors in proportion.", "The states at the Fermi level are averaged over about 0.1 eV.", "The formation energy is relative to hcp Hf, tetragonal In and N₂ molecules.", "Our list of phases has no other structure of this formula, so none was compared."], "values": {"formation_energy_eV_per_atom": -0.546, "energy_above_hull_meV_per_atom": 71, "cohesive_energy_eV_per_atom": 5.85, "band_gap_eV": 0.0, "states_at_fermi_level_per_eV_per_atom": 0.99, "unenhanced_sommerfeld_coefficient_mJ_per_K2_per_mol_of_atoms": 2.34, "density_g_per_cm3": 12.45, "volume_Å3_per_atom": 19.48, "magnetic_order": "none", "formation_energy_with_spin_orbit_eV_per_atom": -0.548, "band_gap_with_spin_orbit_eV": 0.0, "states_at_fermi_level_with_spin_orbit_per_eV_per_atom": 0.97, "dimensions_of_bonding": 3, "is_polar": false, "nearest_neighbours_Å": {"Hf–N": 2.27, "Hf–In": 3.14}, "neighbours": {"Hf": "1 N at 2.27 Å, 8 Hf (4 at 3.07 and 4 at 3.21 Å) and 4 In at 3.14 Å", "In": "12 Hf at 3.14 Å [cuboctahedron]", "N": "6 Hf at 2.27 Å [NHf₆ octahedron]"}, "lowest_mixture_of_other_formulas": [{"formula": "Hf3InN", "space_group": "Cmcm", "share_of_atoms": 0.556, "formation_energy_eV_per_atom": -0.962, "structure_is_by_analogy": true}, {"formula": "Hf3In", "space_group": "I4/mmm", "share_of_atoms": 0.444, "formation_energy_eV_per_atom": -0.185, "structure_is_by_analogy": true}], "energy_above_that_mixture_meV_per_atom": 71}, "structure": {"cell": {"a": 8.884}, "sites": [["Hf", "24e", 0.2553, 0, 0], ["In", "8c", 0.25, 0.25, 0.25], ["N", "4a", 0, 0, 0]], "relaxed_in": "r²SCAN", "before_relaxation": {"source": "a calculated one from the Alexandria database", "space_group": "Fm-3m", "cell": {"a": 8.923}, "sites": [["Hf", "24e", 0.2547, 0, 0], ["In", "8c", 0.25, 0.25, 0.25], ["N", "4a", 0, 0, 0]]}}, "notes_on_the_results": {"notes": ["No lower state came from starting with parallel or opposed spins. The first, coarse run had moments, which died in the relaxation."]}, "run_times": {"relaxation_and_ground_state": ["The learned potential PET-MAD, first guess at the structure, which DFT may not use (9 atoms): 14 s on 4 vCPUs (AMD EPYC).", "r²SCAN single point, 14 runs: from 7 s (9 atoms, 6×6×6 k-mesh, light settings) to 33 s (9 atoms, 6×6×6 k-mesh, spin-polarised, light settings) on 4 vCPUs (AMD EPYC), summing to 4.7 min.", "r²SCAN single point, 2 runs (18 atoms, 108 k-points, spin-polarised, light settings): 11 s each on 16 vCPUs (AMD EPYC).", "r²SCAN relaxation (9 atoms, 6×6×6 k-mesh, spin-polarised, 6 steps): 10 s on 16 vCPUs (AMD EPYC).", "r²SCAN single point with band energies (9 atoms, 7×7×7 k-mesh, bands at 68 k-points): 16 s on 4 vCPUs (AMD EPYC).", "r²SCAN single point with density of states (9 atoms, 5×5×5 k-mesh, 10×10×10 k-mesh for the density of states): 12 s on 4 vCPUs (AMD EPYC).", "r²SCAN+SOC single point with density of states (9 atoms, 5×5×5 k-mesh, 10×10×10 k-mesh for the density of states): 13 s on 16 vCPUs (AMD EPYC).", "Together these used 34 vCPU-minutes."]}}